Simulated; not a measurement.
{"formula": "CuS", "space_group": "P6_3/mmc", "property": "electric field gradients and quadrupole couplings", "method": {"name": "r²SCAN", "program": "dft", "known_error": "In our tests on 74 crystals, 83 quadrupole couplings of various elements lay typically 10% from the measured ones, and within 25% four times in five, though small ones can be far off."}, "notes": ["The remaining notes are on the crystal's structure and ground state.", "A real form can lie above another if it is made at high pressure or temperature. DFT can also misrank two forms, as r²SCAN puts rutile above anatase, and hcp Co above bcc."], "caution": "Some of these results are doubtful; see the notes after them.", "structure": {"cell": {"a": 3.771, "c": 16.34}, "sites": [["Cu", "2c", "1/3", "2/3", 0.25], ["Cu", "4f", "1/3", "2/3", 0.6071], ["S", "2d", "1/3", "2/3", 0.75], ["S", "4e", 0, 0, 0.0643]], "relaxed_in": "r²SCAN", "starting_structure": "a measured one from the Crystallography Open Database"}, "values": {"sites": null}, "ground_state": {"method": "r²SCAN", "program": "dft", "energy_above_hull_meV_per_atom": 8, "magnetic_order": "none"}, "notes_on_the_results": {"notes": ["The gradients are for atoms at rest. Vzz is the tensor's principal value of largest size, in 10²¹ V/m², and η its asymmetry. C_Q is the size of eQVzz/h, for ⁶³Cu, which has spin 3/2 and Q = −220 mb (Stone, IAEA, INDC(NDS)-0833, 2021). A site's number counts its element's sites in the structure's order. None is given as a value, since a gradient at Cu didn't settle.", "At Cu1, Vzz = +5.68 along c and η = 0, so ⁶³Cu has C_Q = 30.2 MHz and its NQR line at 15.1 MHz.", "The gradient at Cu2 didn't settle, since its Vzz of about +0.03 changes by 0.05 on a coarser mesh of k-points.", "By Löwdin's projections, Cu1's d orbitals hold 9.71 electrons, and dxy + dx²−y² − (dxz + dyz)/2 − dz² is −0.14, with z along the axis of Vzz. These counts move charge from anions to cations, so they compare only between sites with like neighbours, and to about 0.03 electron. A positive imbalance makes Vzz more positive, but uneven p orbitals, which aren't counted, often outweigh it.", "Vzz at other sites: S1 +0.85, S2 +20.1.", "At another element's site that isn't called unsure, a coarser mesh of k-points may change the gradient by up to a quarter, or by 0.04 × 10²¹ V/m² where it is small.", "The remaining notes are on the crystal's structure and ground state.", "The crystal lies 8 meV per atom above another structure of this formula, one from our own calculations in space group R-3m."]}, "run_times": {"this_property": ["r²SCAN single point with electric field gradients (12 atoms, 1,156 k-points): 8 s on 16 vCPUs (AMD EPYC).", "r²SCAN single point with electric field gradients (12 atoms, 507 k-points): 15 s on 4 vCPUs (AMD EPYC).", "r²SCAN single point (12 atoms, 507 k-points): 19 s on 4 vCPUs (AMD EPYC).", "Together these used 4.4 vCPU-minutes."]}}